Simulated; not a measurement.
{"title": "Ni dissolved in Nb₂N", "series": ["Guests in Nb₂N, between the sites", "Guests in Nb₂N, on the N site", "Guests in Nb₂N, on the Nb site", "Ni in conducting nitrides, between the sites", "Ni in conducting nitrides, on a metal's site", "Ni in conducting nitrides, on a non-metal's site"], "method": "Plane-wave PAW DFT in our DFT code, in a neutral periodic cell of the ideal crystal, of fixed size, at 0 K, with no zero-point energy or spin–orbit coupling. The learned potential PET-OMat-S 1.0 proposed starting structures, and gives none of the values. r²SCAN relaxed them with quicker settings: a 2×2×2 k-mesh, a smearing of 0.2 eV, coarser grids, larger cores for a host's late metals, and plane waves that fade out around 390 eV. r²SCAN's energies are single points at those structures, on a 6×6×6 mesh (interpolated from a coarser one) with that cutoff at 510 eV and a search for lower electronic and magnetic states, and are extrapolated from a smearing of 0.1 eV to none. PBEsol, RPBE and optB86b-vdW gave single points on the coarse mesh, with spin only where r²SCAN has moments and with those structures stretched to each one's own lattice, and take r²SCAN's correction for the mesh.", "definitions": "A solution energy is that of putting one guest atom in the crystal, and is positive where that costs energy. The guest comes from face-centred cubic Ni, whose atoms' moments, in μB, are 0.7 in r²SCAN, 0.6 in PBEsol, 0.7 in RPBE and 0.6 in optB86b-vdW. A removed host atom goes to a reservoir at either of two limits. Each is where the host meets that pure element (body-centred cubic Nb; N₂ gas) or, if that comes first, where the other element's vacancies cost nothing. Each method has its own limits, which are named as in r²SCAN. These are outer bounds, which ignore antisites, the host's other compounds and any that the guest would form. A relaxation volume is by how much the defect would swell the crystal at a fixed shape (which the bulk modulus also assumes), from the cell's pressure. The strain energy is roughly what that swelling would take off the solution energy, and hasn't been taken off. A route's highest saddle includes the making of any vacancy, and so is its activation energy in equilibrium, along its easiest direction. Routes and sites that aren't listed aren't compared, and may be lower.", "known_errors": "These solution energies haven't been checked against measurements. Interstitials' barriers in compounds haven't been checked against measurements. In compounds, activation energies were on average 51% off the measured ones, and 9 of 10 were too high. That misses our mark for the values. In tests, a final mesh 1.6 times as dense moved 9 solution energies by 0.03 eV on average (0.9% of their size, and 0.06 eV at most). Cells of twice the size moved 15 solution energies by 0.05 eV on average (1.4% of their size, and 0.19 eV at most). VASP in our DFT code's place moved 9 solution energies by 0.01 eV on average (0.3% of their size, and 0.03 eV at most).", "host": {"name": "Nb₂N", "structure": "ε-Fe₂N type, a hexagonal metal with half its octahedral holes filled", "space_group": "P-31m (162)", "r²SCAN lattice constants, Å": [5.304, 5.304, 4.977], "r²SCAN bulk modulus, GPa": 270, "supercell": "108 sites, at least 11.72 Å from their images", "formation energy, eV per atom": {"r²SCAN": -1.05, "PBEsol": -1.07, "RPBE": -0.81, "optB86b-vdW": -1.05}, "r²SCAN mean Bader charges, e": {"Nb": 0.89, "N": -1.78}, "r²SCAN chemical potentials, in eV from the pure elements'": {"Nb-rich": {"Nb": 0.0, "N": -3.15}, "N-rich": {"Nb": -1.58, "N": 0.0}}}, "sites": {"on the Nb site": {"solution energy, eV": {"against pure Nb": {"r²SCAN": 2.44, "PBEsol": 2.4, "RPBE": 2.18, "optB86b-vdW": 2.34}, "Nb-rich": {"r²SCAN": 2.44, "PBEsol": 2.4, "RPBE": 2.18, "optB86b-vdW": 2.34}, "N-rich": {"r²SCAN": 0.86, "PBEsol": 0.79, "RPBE": 0.97, "optB86b-vdW": 0.76}}, "agreement": "r²SCAN, PBEsol, RPBE and optB86b-vdW put its value against pure Nb from 2.18 to 2.44 eV, a spread of 11% of r²SCAN's value.", "in r²SCAN": {"guest's nearest atoms' distances, Å": {"N": [1.98, 2.06]}, "guest's Bader charge, e": -0.02, "guest's Bader volume, Å³": 13.2, "guest's moment, μB": 0.0, "relaxation volume, Å³": -3.4, "those distances in the perfect crystal, Å": {"N": [2.16, 2.17, 2.17]}, "guest's distance from the site, Å": 0.35, "largest move of a host atom, Å": 0.09, "strain energy of the fixed cell, eV": 0.01, "atoms around the guest (x y z from it, Å)": "N -1.09 1.30 1.03; N 1.51 -0.18 -1.40; N -1.15 -1.79 -1.49; Nb 0.66 1.31 2.27; Nb 2.41 1.31 -0.16; Nb -0.23 2.83 -0.18; Nb 2.39 -1.69 -0.19; Nb -1.96 -0.22 2.23; Nb 0.67 -1.74 2.33; Nb 0.67 1.28 -2.67; Nb -2.84 1.31 -0.19; Nb 0.65 -1.74 -2.64; Nb -0.26 -3.21 -0.21; Nb -2.84 -1.73 -0.18; Nb -1.97 -0.26 -2.69"}}, "on the N site": {"solution energy, eV": {"against pure N": {"r²SCAN": 5.35, "PBEsol": 5.6, "RPBE": 4.69, "optB86b-vdW": 5.46}, "Nb-rich": {"r²SCAN": 2.19, "PBEsol": 2.38, "RPBE": 2.25, "optB86b-vdW": 2.31}, "N-rich": {"r²SCAN": 5.35, "PBEsol": 5.6, "RPBE": 4.69, "optB86b-vdW": 5.46}}, "agreement": "r²SCAN, PBEsol, RPBE and optB86b-vdW put its value against pure N from 4.69 to 5.60 eV, a spread of 17% of r²SCAN's value.", "in r²SCAN": {"guest's nearest atoms' distances, Å": {"Nb": [2.35, 2.35, 2.35, 2.35, 2.35, 2.36]}, "guest's Bader charge, e": -1.52, "guest's Bader volume, Å³": 15.6, "guest's moment, μB": 0.0, "relaxation volume, Å³": 11.8, "those distances in the perfect crystal, Å": {"Nb": [2.17, 2.17, 2.17, 2.17, 2.17, 2.17]}, "guest's distance from the site, Å": 0.01, "largest move of a host atom, Å": 0.23, "strain energy of the fixed cell, eV": 0.08, "atoms around the guest (x y z from it, Å)": "Nb -0.85 -1.72 -1.36; Nb 1.92 0.14 -1.36; Nb 0.84 -1.72 1.37; Nb 1.07 1.60 1.36; Nb -1.07 1.60 -1.36; Nb -1.91 0.13 1.36; N 0.00 -3.12 0.00; N 2.71 1.57 0.00; N -2.71 1.57 0.00", "each Wyckoff site's energy over the lowest, with the quicker settings, eV": [["1a", 0.78], ["2d", 0.0]]}}, "added, as an interstitial": {"solution energy, eV": {"r²SCAN": 3.07, "PBEsol": 3.11, "RPBE": 3.15, "optB86b-vdW": 2.96}, "agreement": "r²SCAN, PBEsol, RPBE and optB86b-vdW put it from 2.96 to 3.15 eV, a spread of 6% of r²SCAN's value.", "in r²SCAN": {"form": "The guest lies off the sites, 2.17 Å from the nearest.", "guest's nearest atoms' distances, Å": {"Nb": [2.33, 2.33, 2.33, 2.33, 2.33, 2.33], "N": [2.58, 2.58]}, "guest's Bader charge, e": -1.0, "guest's Bader volume, Å³": 12.5, "guest's moment, μB": 0.0, "relaxation volume, Å³": 10.1, "atoms around the guest (x y z from it, Å)": "Nb 0.94 1.63 1.37; Nb 1.88 0.00 -1.37; Nb -0.94 1.63 -1.37; Nb -0.94 -1.63 -1.37; Nb -1.88 0.00 1.37; Nb 0.94 -1.63 1.37; N 0.00 0.00 2.58; N 0.00 0.00 -2.58; N 2.66 1.53 0.00; N 2.66 -1.53 0.00; N 0.00 3.07 0.00; N 0.00 -3.07 0.00; N -2.66 1.53 0.00; N -2.66 -1.53 0.00", "strain energy of the fixed cell, eV": 0.06}}}, "compared": {"Nb-rich": {"lowest of these sites": {"r²SCAN": "N site", "PBEsol": "N site", "RPBE": "Nb site", "optB86b-vdW": "N site"}, "each route's highest saddle over the guest on its lowest site, eV": {"as an interstitial": {"r²SCAN": 2.46, "PBEsol": 2.24, "RPBE": 2.4, "optB86b-vdW": 2.16}, "by Nb vacancies": {"r²SCAN": 5.72, "PBEsol": 5.77, "RPBE": 5.11, "optB86b-vdW": 5.62}}, "lowest of these routes": {"r²SCAN": "as an interstitial", "PBEsol": "as an interstitial", "RPBE": "as an interstitial", "optB86b-vdW": "as an interstitial"}}, "N-rich": {"lowest of these sites": {"r²SCAN": "Nb site", "PBEsol": "Nb site", "RPBE": "Nb site", "optB86b-vdW": "Nb site"}, "each route's highest saddle over the guest on its lowest site, eV": {"as an interstitial": {"r²SCAN": 3.79, "PBEsol": 3.83, "RPBE": 3.62, "optB86b-vdW": 3.7}, "by Nb vacancies": {"r²SCAN": 3.9, "PBEsol": 4.14, "RPBE": 3.89, "optB86b-vdW": 4.01}}, "lowest of these routes": {"r²SCAN": "as an interstitial", "PBEsol": "as an interstitial", "RPBE": "as an interstitial", "optB86b-vdW": "as an interstitial"}}}, "run_times": ["r²SCAN relaxation of the perfect supercell, in our DFT code (108 atoms): 61 s on 16 vCPUs (AMD EPYC).", "r²SCAN single points at the full cutoff, on the fine mesh with a search for lower electronic states, and on the coarse mesh, in our DFT code, 5 runs (108 to 109 atoms): 679 to 786 s each on 16 vCPUs (AMD EPYC).", "single points in PBEsol, RPBE, optB86b-vdW, in our DFT code, 4 runs (108 to 109 atoms): 146 to 506 s each on 8 vCPUs (AMD EPYC).", "relaxations of a reference crystal or molecule in each functional, in our DFT code, 8 runs (1 to 9 atoms): 7 to 87 s each on 8 vCPUs (AMD EPYC).", "a search for single sites' forms with the learned potential PET-OMat-S 1.0, which only proposes structures, 2 runs (108 atoms): 100 to 205 s each on 4 vCPUs (AMD EPYC).", "r²SCAN relaxations of one site, in our DFT code, 2 runs (108 atoms): 447 to 653 s each on 8 vCPUs (AMD EPYC, Intel Xeon).", "r²SCAN single points at the full cutoff, on the fine mesh with a search for lower electronic states, and on the coarse mesh, in our DFT code (108 atoms): 505 s on 32 vCPUs (Intel Xeon).", "a search for forms and paths with the learned potential PET-OMat-S 1.0, which only proposes structures (109 atoms): 1,074 s on 8 vCPUs (AMD EPYC).", "a stretch of the search for the lowest path, which is many r²SCAN relaxations and elastic bands, in our DFT code (109 atoms): 1,668 s on 16 vCPUs (AMD EPYC).", "single points in HSE06, in our DFT code (109 atoms): 57 s on one H200."]}